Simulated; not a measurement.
{"formula": "BaAu2In3", "space_group": "C2/m", "property": "Bader charges", "method": {"name": "r²SCAN, with Bader's analysis of the density", "program": "our DFT code", "known_error": "In our tests on over 100 crystals, our DFT code's and VASP's mean charges of an element differed by 0.01 e in the median, and by about 0.3 e at most, in perchlorates, where our DFT code's match a calculation with all the electrons."}, "notes": ["Sites are numbered by element in the order of the structure's list, and are given only where an element's atoms differ by 0.05 e or more.", "A Bader charge is not an oxidation state: in a salt it's usually smaller, and in an alloy it also counts how the atoms share the space.", "Our own script averages the atoms' charges, and gives any maximum of the density on a bond between two like atoms of a non-metal or metalloid to those atoms.", "Electrons between the atoms, as in an electride, count as an atom's unless the density has a maximum there.", "The values leave out spin–orbit coupling."], "structure": {"cell": {"a": 18.429, "b": 4.577, "c": 11.418, "beta": 104.98}, "sites": [["Ba", "2a", 0, 0, 0], ["Ba", "4i", 0.1562, 0, 0.7047], ["Au", "4i", 0.2001, 0, 0.1238], ["Au", "4i", 0.3531, 0, 0.5359], ["Au", "4i", 0.4706, 0, 0.2098], ["In", "2d", 0, 0.5, 0.5], ["In", "4i", 0.0424, 0, 0.351], ["In", "4i", 0.212, 0, 0.3806], ["In", "4i", 0.3291, 0, 0.0341], ["In", "4i", 0.3745, 0, 0.7949]], "relaxed_in": "r²SCAN", "starting_structure": "a calculated one from the Alexandria database"}, "values": {"mean_charges_e": {"Ba": 1.32, "Au": -1.08, "In": 0.28}, "charges_of_unlike_sites_e": {"In1": 0.15, "In2": 0.23, "In3": 0.35, "In4": 0.37, "In5": 0.23}, "mean_basin_volumes_Å3": {"Ba": 27.4, "Au": 29.1, "In": 23.2}}, "ground_state": {"method": "r²SCAN", "program": "our DFT code", "energy_above_hull_meV_per_atom": 26, "magnetic_order": "none"}, "run_times": {"this_property": ["Our DFT code, r²SCAN single point with Bader charges (18 atoms, 240 k-points): 40 s on 16 vCPUs (AMD EPYC)."]}}